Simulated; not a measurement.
{"formula": "CsTlSiSe2S", "space_group": "C2/m", "property": "effective masses", "method": {"name": "r²SCAN+rVV10 without spin–orbit coupling or phonons, as the bare bands' conductivity masses, averaged over each edge's carriers at 300 K", "program": "The DFT code and BoltzTraP2 26.3.1", "known_error": "In our tests against HSE06 with spin–orbit coupling, r²SCAN's mean masses were 8% off for the electrons of 12 semiconductors and 13% off for the holes of nine, which were mostly too light."}, "notes": ["A carrier's mass is the harmonic mean over directions.", "The distance to the next band is the least at one k-point, among the states within 0.1 eV of the edge.", "Spin–orbit coupling on its heavy atoms can change the masses markedly.", "Coordinates of k are in the reciprocal axes of the conventional cell.", "The remaining notes are on the crystal's structure and ground state.", "The gap in r²SCAN+rVV10 is typically 20 to 30% too narrow, by our tests."], "values": {"electron_mass_mₑ": 0.99, "electron_masses_by_direction_mₑ": {"along [10−1]": 0.68, "at 20° from the normal to the ab plane": 1.2, "along b": 1.4}, "electron_density_of_states_mass_mₑ": 1.9, "effective_density_of_conduction_states_at_300_K_per_cm3": 6.7e+19, "conduction_bottom_at": "near k = (0, 0, 0.33)", "distance_to_the_next_conduction_band_eV": 0.39, "hole_mass_mₑ": 1.6, "hole_masses_by_direction_mₑ": {"along b": 0.68, "at 17° from a": 3.8, "at 17° from the normal to the ab plane": 4.9}, "hole_density_of_states_mass_mₑ": 3.3, "effective_density_of_valence_states_at_300_K_per_cm3": 1.5e+20, "valence_top_at": "zone-boundary point k = (0.5, 0.5, 0)", "distance_to_the_next_valence_band_eV": 0.04}, "structure": {"cell": {"a": 13.774, "b": 7.013, "c": 10.093, "beta": 128.64}, "sites": [["Cs", "4i", 0.2188, 0, 0.8364], ["Tl", "4i", 0.4004, 0, 0.6214], ["Si", "4i", 0.1123, 0, 0.1808], ["Se", "4i", 0.1115, 0, 0.4007], ["Se", "4i", 0.3045, 0, 0.2601], ["S", "4g", 0, 0.2297, 0]], "relaxed_in": "r²SCAN+rVV10", "starting_structure": "a calculated one from the Open Quantum Materials Database"}, "ground_state": {"method": "r²SCAN+rVV10", "program": "dft", "energy_above_hull_meV_per_atom": 0, "magnetic_order": "none"}, "run_times": {"this_property": ["r²SCAN+rVV10 single point with band energies, 6 runs (12 atoms, 36 k-points): from 13 s (bands at 46 k-points) to 30 s (bands at 320 k-points) on 16 vCPUs (Intel Xeon), summing to 2.2 min.", "r²SCAN+rVV10 single point with band energies (12 atoms, 36 k-points, bands at 1 k-point): 14 s on 4 vCPUs (Intel Xeon).", "BoltzTraP2, band interpolation and Boltzmann transport (12 atoms, 5 bands, 617 irreducible k-points): 24 s on 4 vCPUs (AMD EPYC).", "Together these used 39 vCPU-minutes."]}}